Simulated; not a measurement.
{"material": "TiAl on CdSe(000-1)", "family": "semiconductors under one contact", "design": {"semiconductor": "CdSe", "face": "(000-1)", "contact": "TiAl"}, "name": "TiAl on CdSe(000-1)", "semiconductor": "CdSe", "semiconductor_face": "(000-1)", "contact": "TiAl", "contact_structure": "L1₀", "contact_space_group": "P4/mmm", "spin": "none, so any magnetic order is left out", "terminating_element": null, "segregated_element": null, "method": "Periodic cells of alternating semiconductor and contact, each with two interfaces and its own orientation of the contact, which takes the strain. The learned potential PET-MAD chose each cell's endings and arrangement. Our DFT code then relaxed all but the semiconductor's middle in r²SCAN (PAW, 480 eV). A barrier joins r²SCAN's Fermi level to the bulk's HSE06 band edges through the electrostatic potential in that middle, with spin–orbit coupling in the valence edge. It is the named face's, and the interface energy is the mean of that face's and the opposite one's. The interface energy is against the bulk semiconductor and the strained contact, whose strain energy is the learned potential's, at the chemical potentials given, which are in the middle of any range that is left free, and against the pure element for any added atoms. That with no reservoir has each cell at the potentials that favour it least, of those that the two crystals allow. A relaxation has settled once its forces are under 0.12 eV/Å and the next step promises under 0.03 eV, or once they are under 0.35 eV/Å and two steps have gained under 0.03 eV.", "check_against_measurements": {"summary": "The calculated electron barriers were compared with 84 published values, for cleanly laid metals and a few silicides on 16 semiconductors, and their difference between two semiconductors under one contact was 0.42 eV off (root mean square), or 0.38 eV without two partly finished cases. Diamond, SiC, GaN and ZnO were then set aside, as their barriers had been 0.6 to 1.2 eV off in separate checks of changing the contact, and on the other eleven it was 0.30 eV off, against 0.58 eV for predicting none, with barriers that were 0.16 eV too low on average, and nearly 0.4 eV on ZnS, ZnTe and CdTe. The difference between two contacts on one III–V crystal was worse than predicting none, and so was that between two nitrides or other such compounds on Si or Ge. On Ge, counting a later comparison, six of the seven contacts that were calculated under 0.35 eV measure 0.49 to 0.60. The ordered alloys, InAs, GaSb, AlSb, AlP, BP, BAs, BeTe, CdSe, the polar faces of CdS, compound contacts on any of these but Si and Ge, hole barriers, interface energies and the effect of changing the face are unchecked.", "properties": {"electron barrier": {"bar": "missed, with an error in a change of 0.42 eV, against a bar of 0.40 and 1.50 for predicting no change, once two partly finished cases are counted", "least_change_taken_as_resolved": "0.45 eV"}}, "failed": {"a barrier's change between two contacts on one III–V crystal": "an error in a change of 0.22 eV, against a bar of 0.40 and 0.17 for predicting no change", "a barrier's change between two nitrides or other such compounds on Si or Ge": "an error in a change of 0.36 eV, against a bar of 0.40 and 0.26 for predicting no change"}}, "notes": ["on this polar face the barrier is rough, as the potential's slope in the semiconductor's middle is followed in a straight line to the face", "every interface is clean and at 0 K; the search lets the outer 3 to 4 Å of each crystal mix, which for a reactive metal can take up most or all of the contact, as that may be only 11 Å thick", "the search is short and can miss the lowest arrangement, and the barriers have no image lowering or band bending", "the k-mesh is shifted to leave out the zone's centre, so states at a band's very edge aren't sampled; a negative barrier means that the Fermi level lies in the band, and its size is rough", "VASP supplied the band edges' small steps from the k-mesh to the true extrema, and the spin–orbit shift", "the search could add or remove outer atoms, so the element that meets the contact needn't be the one that usually ends this face"], "caution": "Some of these results are doubtful; see the notes after them.", "electron_barrier_eV": 0.21, "hole_barrier_eV": 1.2, "hse06_band_gap_eV": 1.41, "interface_energy_J_per_m2": -0.08, "interface_energy_with_no_reservoir_J_per_m2": 0.77, "values_are": "means over the cells", "cells_without_a_result": 0, "barrier_standard_error_eV": 0.11, "barrier_standard_error_is": "from these cells' scatter", "chemical_potentials_against_the_elements_eV": {"Cd": -0.76, "Se": -0.76, "Ti": -0.45, "Al": -0.45}, "cells": [{"contact_face": "(001)", "contact_strains_percent": [5.3, -1.7], "area_angstrom2": 98.1, "formula": "Al36Cd41Se50Ti48", "electron_barrier_eV": 0.2, "hole_barrier_eV": 1.22, "interface_energy_J_per_m2": -0.31, "rough_electron_barrier_at_the_opposite_face_eV": -0.14, "k_mesh": [4, 2, 1], "largest_force_eV_per_angstrom": 0.065, "relaxation_settled": true, "thickest_mixed_layer_angstrom": 0.0, "contact_atoms": 84, "contact_atoms_over_3.6_angstrom_from_the_semiconductors": 60, "structure_from_the_learned_potential": {"lattice_angstrom": [[-4.346, 7.528, 0.0], [-8.692, -7.528, 0.0], [-4.06, -3.711, 39.808]], "species": ["Al", "Al", "Al", "Al", "Al", "Al", "Al", "Al", "Al", "Al", "Al", "Al", "Ti", "Ti", "Ti", "Ti", "Ti", "Ti", "Ti", "Ti", "Ti", "Ti", "Ti", "Ti", "Se", "Se", "Se", "Se", "Se", "Se", "Se", "Se", "Cd", "Cd", "Cd", "Cd", "Cd", "Cd", "Se", "Se", "Se", "Se", "Se", "Se", "Cd", "Cd", "Cd", "Cd", "Cd", "Cd", "Se", "Se", "Se", "Se", "Se", "Se", "Cd", "Cd", "Cd", "Cd", "Cd", "Cd", "Se", "Se", "Se", "Se", "Se", "Se", "Cd", "Cd", "Cd", "Cd", "Cd", "Cd", "Se", "Se", "Se", "Se", "Se", "Se", "Cd", "Cd", "Cd", "Cd", "Cd", "Cd", "Se", "Se", "Se", "Se", "Se", "Se", "Cd", "Cd", "Cd", "Cd", "Cd", "Cd", "Se", "Se", "Se", "Se", "Se", "Se", "Cd", "Cd", "Cd", "Cd", "Cd", "Se", "Se", "Se", "Se", "Se", "Se", "Ti", "Ti", "Ti", "Ti", "Ti", "Ti", "Ti", "Ti", "Ti", "Ti", "Ti", "Ti", "Al", "Al", "Al", "Al", "Al", "Al", "Al", "Al", "Al", "Al", "Al", "Al", "Ti", "Ti", "Ti", "Ti", "Ti", "Ti", "Ti", "Ti", "Ti", "Ti", "Ti", "Ti", "Al", "Al", "Al", "Al", "Al", "Al", "Al", "Al", "Al", "Al", "Al", "Al", "Ti", "Ti", "Ti", "Ti", "Ti", "Ti", "Ti", "Ti", "Ti", "Ti", "Ti", "Ti"], "cartesian_positions_angstrom": [[-6.992, 0.391, -15.621], [-8.399, 2.889, -15.616], [-9.495, -0.876, -15.61], [-8.076, -3.372, -15.598], [-5.91, 4.165, -15.598], [-1.891, 2.895, -15.585], [-2.972, -0.868, -15.586], [-0.476, 0.408, -15.585], [-10.961, 1.638, -15.576], [-5.517, -2.124, -15.578], [-4.436, 1.656, -15.563], [-3.36, 5.413, -15.561], [-6.035, -4.022, -13.7], [-4.987, -0.24, -13.696], [-11.498, -0.232, -13.669], [-3.913, 3.539, -13.658], [-8.936, 0.984, -13.569], [-10.032, -2.739, -13.552], [-7.537, -1.497, -13.562], [-6.481, 2.264, -13.56], [-5.387, 6.052, -13.535], [-3.51, -2.776, -13.526], [-2.421, 1.019, -13.514], [-8.623, -5.224, -13.524], [-6.657, 0.278, -11.931], [-5.627, 4.065, -11.911], [-8.824, -7.222, -11.905], [-2.235, 3.049, -11.89], [-9.837, -0.78, -11.888], [-8.777, 2.939, -11.891], [-7.64, -3.47, -11.894], [-3.384, -0.744, -11.874], [-8.711, -0.023, -9.358], [-6.486, 3.738, -9.291], [-6.572, -3.762, -9.338], [-4.339, -0.093, -9.285], [-10.855, -3.813, -9.223], [-4.337, 7.545, -9.207], [-10.846, 1.28, -8.464], [-4.358, -2.597, -8.46], [-8.723, -2.501, -8.414], [-6.51, 1.217, -8.47], [-4.312, 5.027, -8.435], [-2.205, 1.204, -8.401], [-10.865, 1.255, -5.757], [-4.346, -2.509, -5.757], [-8.692, -2.509, -5.757], [-6.519, 1.255, -5.757], [-4.346, 5.018, -5.757], [-2.173, 1.255, -5.757], [-8.692, 0.0, -4.877], [-6.519, 3.764, -4.877], [-6.519, -3.764, -4.877], [-4.346, 0.0, -4.877], [-10.865, -3.764, -4.877], [0.0, 0.0, -4.877], [-8.692, 0.0, -2.212], [-6.519, 3.764, -2.212], [-6.519, -3.764, -2.212], [-4.346, 0.0, -2.212], [-10.865, -3.764, -2.212], [0.0, 0.0, -2.212], [-10.865, 1.255, -1.332], [-4.346, -2.509, -1.332], [-8.692, -2.509, -1.332], [-6.519, 1.255, -1.332], [-4.346, 5.018, -1.332], [-2.173, 1.255, -1.332], [-10.865, 1.255, 1.332], [-4.346, -2.509, 1.332], [-8.692, -2.509, 1.332], [-6.519, 1.255, 1.332], [-4.346, 5.018, 1.332], [-2.173, 1.255, 1.332], [-8.692, 0.0, 2.212], [-6.519, 3.764, 2.212], [-6.519, -3.764, 2.212], [-4.346, 0.0, 2.212], [-10.865, -3.764, 2.212], [0.0, 0.0, 2.212], [-8.692, 0.0, 4.877], [-6.519, 3.764, 4.877], [-6.519, -3.764, 4.877], [-4.346, 0.0, 4.877], [-10.865, -3.764, 4.877], [0.0, 0.0, 4.877], [-10.865, 1.255, 5.757], [-4.346, -2.509, 5.757], [-8.692, -2.509, 5.757], [-6.519, 1.255, 5.757], [-4.346, 5.018, 5.757], [-2.173, 1.255, 5.757], [-10.892, 1.265, 8.366], [-4.237, -2.575, 8.429], [-8.723, -2.441, 8.42], [-6.55, 1.367, 8.44], [-4.509, 4.901, 8.368], [-2.096, 1.242, 8.388], [-6.546, 3.738, 9.475], [-10.895, -3.741, 9.236], [-6.548, -3.755, 9.29], [-13.004, -0.105, 9.286], [-4.274, 0.026, 9.262], [-8.769, 0.042, 9.364], [-3.435, 0.365, 11.687], [-9.927, 0.407, 11.758], [-11.105, -3.226, 11.76], [-12.551, -0.756, 11.817], [-6.625, -4.339, 11.84], [-4.647, 2.774, 12.472], [-7.7, 1.86, 12.503], [-6.472, 5.546, 12.513], [-9.605, -5.759, 12.492], [-8.602, -2.164, 12.517], [-5.706, -0.988, 12.56], [-4.343, 4.815, 14.126], [-10.573, -1.422, 14.128], [-7.589, -6.416, 14.138], [-7.924, -0.212, 14.161], [-6.842, 3.576, 14.187], [-5.418, 1.036, 14.213], [-9.449, 2.339, 14.218], [-1.43, -0.148, 14.268], [-2.862, 2.288, 14.271], [-9.071, -3.943, 14.288], [-6.506, -2.678, 14.286], [-3.922, -1.427, 14.303], [-9.952, 0.429, 16.148], [-12.47, -0.812, 16.16], [-11.064, -3.283, 16.17], [-4.492, -3.338, 16.183], [-7.052, -4.591, 16.192], [-4.883, 2.957, 16.208], [-7.417, 1.688, 16.206], [-3.433, 0.451, 16.215], [-8.526, -2.029, 16.214], [-6.29, 5.441, 16.224], [-5.979, -0.797, 16.238], [-9.567, -5.836, 16.233], [-5.423, 1.071, 18.229], [-2.884, 2.331, 18.202], [-9.044, -3.941, 18.19], [-6.508, -2.696, 18.203], [-3.965, -1.448, 18.205], [-1.424, -0.189, 18.202], [-7.589, -6.459, 18.215], [-9.408, 2.318, 18.199], [-6.868, 3.572, 18.22], [-4.329, 4.834, 18.224], [-10.499, -1.43, 18.211], [-7.968, -0.181, 18.225], [-7.418, 1.699, 20.219], [-4.879, 2.95, 20.21], [-11.025, -3.325, 20.204], [-8.499, -2.069, 20.212], [-5.967, -0.816, 20.207], [-3.42, 0.438, 20.202], [-9.585, -5.825, 20.208], [-7.056, -4.567, 20.203], [-4.515, -3.323, 20.204], [-6.328, 5.462, 20.214], [-12.488, -0.807, 20.208], [-9.946, 0.449, 20.208], [-5.421, 1.062, 22.195], [-2.884, 2.317, 22.191], [-9.037, -3.947, 22.235], [-6.505, -2.692, 22.199], [-3.975, -1.44, 22.196], [-1.435, -0.188, 22.23], [-7.59, -6.454, 22.189], [-9.41, 2.331, 22.201], [-6.875, 3.577, 22.231], [-4.333, 4.827, 22.186], [-10.491, -1.437, 22.19], [-7.958, -0.183, 22.232]]}, "structure_relaxed_in_r2scan": {"lattice_angstrom": [[-4.346, 7.528, 0.0], [-8.692, -7.528, 0.0], [-4.058, -3.71, 39.74]], "species": ["Al", "Al", "Al", "Al", "Al", "Al", "Al", "Al", "Al", "Al", "Al", "Al", "Ti", "Ti", "Ti", "Ti", "Ti", "Ti", "Ti", "Ti", "Ti", "Ti", "Ti", "Ti", "Se", "Se", "Se", "Se", "Se", "Se", "Se", "Se", "Cd", "Cd", "Cd", "Cd", "Cd", "Cd", "Se", "Se", "Se", "Se", "Se", "Se", "Cd", "Cd", "Cd", "Cd", "Cd", "Cd", "Se", "Se", "Se", "Se", "Se", "Se", "Cd", "Cd", "Cd", "Cd", "Cd", "Cd", "Se", "Se", "Se", "Se", "Se", "Se", "Cd", "Cd", "Cd", "Cd", "Cd", "Cd", "Se", "Se", "Se", "Se", "Se", "Se", "Cd", "Cd", "Cd", "Cd", "Cd", "Cd", "Se", "Se", "Se", "Se", "Se", "Se", "Cd", "Cd", "Cd", "Cd", "Cd", "Cd", "Se", "Se", "Se", "Se", "Se", "Se", "Cd", "Cd", "Cd", "Cd", "Cd", "Se", "Se", "Se", "Se", "Se", "Se", "Ti", "Ti", "Ti", "Ti", "Ti", "Ti", "Ti", "Ti", "Ti", "Ti", "Ti", "Ti", "Al", "Al", "Al", "Al", "Al", "Al", "Al", "Al", "Al", "Al", "Al", "Al", "Ti", "Ti", "Ti", "Ti", "Ti", "Ti", "Ti", "Ti", "Ti", "Ti", "Ti", "Ti", "Al", "Al", "Al", "Al", "Al", "Al", "Al", "Al", "Al", "Al", "Al", "Al", "Ti", "Ti", "Ti", "Ti", "Ti", "Ti", "Ti", "Ti", "Ti", "Ti", "Ti", "Ti"], "cartesian_positions_angstrom": [[-6.989, 0.393, -15.592], [-8.404, 2.895, -15.59], [-9.499, -0.874, -15.586], [-8.075, -3.37, -15.577], [-5.906, 4.167, -15.57], [-1.898, 2.9, -15.561], [-2.978, -0.864, -15.563], [-0.475, 0.408, -15.562], [-10.961, 1.64, -15.557], [-5.522, -2.12, -15.554], [-4.443, 1.66, -15.539], [-3.361, 5.414, -15.537], [-6.035, -4.023, -13.702], [-4.992, -0.235, -13.692], [-11.498, -0.226, -13.67], [-3.916, 3.543, -13.654], [-8.916, 0.984, -13.58], [-10.007, -2.742, -13.558], [-7.561, -1.488, -13.577], [-6.507, 2.276, -13.569], [-5.414, 6.069, -13.543], [-3.492, -2.771, -13.54], [-2.397, 1.016, -13.529], [-8.647, -5.211, -13.548], [-6.657, 0.283, -11.913], [-5.624, 4.071, -11.892], [-8.82, -7.211, -11.891], [-2.238, 3.041, -11.871], [-9.84, -0.78, -11.871], [-8.773, 2.947, -11.874], [-7.646, -3.469, -11.884], [-3.378, -0.736, -11.854], [-8.696, -0.026, -9.393], [-6.505, 3.736, -9.311], [-6.55, -3.781, -9.379], [-4.348, -0.084, -9.333], [-10.849, -3.8, -9.232], [-4.34, 7.544, -9.214], [-10.835, 1.268, -8.445], [-4.362, -2.585, -8.441], [-8.699, -2.504, -8.4], [-6.507, 1.22, -8.445], [-4.324, 5.021, -8.419], [-2.21, 1.21, -8.39], [-10.865, 1.255, -5.757], [-4.346, -2.509, -5.757], [-8.692, -2.509, -5.757], [-6.519, 1.255, -5.757], [-4.346, 5.018, -5.757], [-2.173, 1.255, -5.757], [-8.692, 0.0, -4.877], [-6.519, 3.764, -4.877], [-6.519, -3.764, -4.877], [-4.346, 0.0, -4.877], [-10.865, -3.764, -4.877], [0.0, 0.0, -4.877], [-8.692, 0.0, -2.212], [-6.519, 3.764, -2.212], [-6.519, -3.764, -2.212], [-4.346, 0.0, -2.212], [-10.865, -3.764, -2.212], [0.0, 0.0, -2.212], [-10.865, 1.255, -1.332], [-4.346, -2.509, -1.332], [-8.692, -2.509, -1.332], [-6.519, 1.255, -1.332], [-4.346, 5.018, -1.332], [-2.173, 1.255, -1.332], [-10.865, 1.255, 1.332], [-4.346, -2.509, 1.332], [-8.692, -2.509, 1.332], [-6.519, 1.255, 1.332], [-4.346, 5.018, 1.332], [-2.173, 1.255, 1.332], [-8.692, 0.0, 2.212], [-6.519, 3.764, 2.212], [-6.519, -3.764, 2.212], [-4.346, 0.0, 2.212], [-10.865, -3.764, 2.212], [0.0, 0.0, 2.212], [-8.692, 0.0, 4.877], [-6.519, 3.764, 4.877], [-6.519, -3.764, 4.877], [-4.346, 0.0, 4.877], [-10.865, -3.764, 4.877], [0.0, 0.0, 4.877], [-10.865, 1.255, 5.757], [-4.346, -2.509, 5.757], [-8.692, -2.509, 5.757], [-6.519, 1.255, 5.757], [-4.346, 5.018, 5.757], [-2.173, 1.255, 5.757], [-10.897, 1.258, 8.376], [-4.252, -2.55, 8.454], [-8.736, -2.442, 8.442], [-6.538, 1.345, 8.473], [-4.496, 4.897, 8.387], [-2.11, 1.234, 8.41], [-6.555, 3.738, 9.449], [-10.897, -3.757, 9.26], [-6.556, -3.759, 9.288], [-13.013, -0.111, 9.283], [-4.28, 0.032, 9.294], [-8.767, 0.042, 9.354], [-3.427, 0.374, 11.794], [-9.956, 0.435, 11.782], [-11.111, -3.262, 11.836], [-12.552, -0.769, 11.843], [-6.576, -4.283, 11.876], [-4.701, 2.784, 12.471], [-7.712, 1.84, 12.499], [-6.457, 5.533, 12.508], [-9.552, -5.755, 12.47], [-8.611, -2.121, 12.517], [-5.719, -0.998, 12.56], [-4.362, 4.806, 14.131], [-10.584, -1.427, 14.139], [-7.596, -6.407, 14.152], [-7.92, -0.203, 14.195], [-6.836, 3.567, 14.202], [-5.422, 1.036, 14.216], [-9.443, 2.334, 14.246], [-1.435, -0.138, 14.287], [-2.854, 2.277, 14.283], [-9.063, -3.943, 14.294], [-6.508, -2.659, 14.307], [-3.911, -1.408, 14.32], [-9.946, 0.422, 16.153], [-12.48, -0.811, 16.16], [-11.059, -3.293, 16.174], [-4.484, -3.335, 16.186], [-7.059, -4.581, 16.192], [-4.883, 2.955, 16.215], [-7.401, 1.692, 16.206], [-3.434, 0.46, 16.235], [-8.522, -2.035, 16.218], [-6.298, 5.443, 16.224], [-5.966, -0.787, 16.242], [-9.576, -5.824, 16.234], [-5.426, 1.078, 18.235], [-2.884, 2.342, 18.199], [-9.042, -3.932, 18.177], [-6.498, -2.697, 18.189], [-3.964, -1.443, 18.201], [-1.421, -0.186, 18.191], [-7.581, -6.458, 18.189], [-9.405, 2.318, 18.189], [-6.87, 3.578, 18.208], [-4.331, 4.842, 18.221], [-10.507, -1.428, 18.187], [-7.968, -0.183, 18.205], [-7.422, 1.7, 20.202], [-4.879, 2.957, 20.199], [-11.02, -3.315, 20.196], [-8.501, -2.065, 20.194], [-5.967, -0.817, 20.195], [-3.418, 0.441, 20.191], [-9.58, -5.82, 20.191], [-7.054, -4.568, 20.19], [-4.515, -3.323, 20.194], [-6.328, 5.468, 20.199], [-12.485, -0.799, 20.197], [-9.946, 0.448, 20.195], [-5.423, 1.068, 22.176], [-2.88, 2.323, 22.177], [-9.035, -3.941, 22.218], [-6.508, -2.689, 22.19], [-3.974, -1.438, 22.184], [-1.432, -0.181, 22.211], [-7.591, -6.448, 22.182], [-9.407, 2.334, 22.19], [-6.878, 3.582, 22.214], [-4.334, 4.834, 22.173], [-10.486, -1.431, 22.183], [-7.958, -0.18, 22.215]]}}, {"contact_face": "(001)", "contact_strains_percent": [0.2, -3.6], "area_angstrom2": 114.5, "formula": "Al45Cd48Se58Ti59", "electron_barrier_eV": 0.03, "hole_barrier_eV": 1.39, "interface_energy_J_per_m2": -0.09, "rough_electron_barrier_at_the_opposite_face_eV": -0.25, "depth_of_the_deepest_atom_whose_bonding_differs_from_the_bulks_angstrom": 3.6, "k_mesh": [4, 4, 1], "largest_force_eV_per_angstrom": 0.049, "relaxation_settled": true, "thickest_mixed_layer_angstrom": 0.0, "contact_atoms": 104, "contact_atoms_over_3.6_angstrom_from_the_semiconductors": 75, "structure_from_the_learned_potential": {"lattice_angstrom": [[8.692, 7.528, 0.0], [-10.865, 3.764, 0.0], [2.292, -3.608, 40.28]], "species": ["Al", "Al", "Al", "Al", "Al", "Al", "Al", "Al", "Al", "Al", "Al", "Al", "Al", "Al", "Al", "Ti", "Ti", "Ti", "Ti", "Ti", "Ti", "Ti", "Ti", "Ti", "Ti", "Ti", "Ti", "Ti", "Ti", "Se", "Se", "Se", "Se", "Se", "Se", "Se", "Se", "Se", "Cd", "Cd", "Cd", "Cd", "Cd", "Cd", "Cd", "Se", "Se", "Se", "Se", "Se", "Se", "Se", "Cd", "Cd", "Cd", "Cd", "Cd", "Cd", "Cd", "Se", "Se", "Se", "Se", "Se", "Se", "Se", "Cd", "Cd", "Cd", "Cd", "Cd", "Cd", "Cd", "Se", "Se", "Se", "Se", "Se", "Se", "Se", "Cd", "Cd", "Cd", "Cd", "Cd", "Cd", "Cd", "Se", "Se", "Se", "Se", "Se", "Se", "Se", "Cd", "Cd", "Cd", "Cd", "Cd", "Cd", "Cd", "Se", "Se", "Se", "Se", "Se", "Se", "Se", "Cd", "Cd", "Cd", "Cd", "Cd", "Cd", "Cd", "Se", "Se", "Se", "Se", "Se", "Se", "Se", "Cd", "Cd", "Cd", "Cd", "Cd", "Cd", "Se", "Se", "Se", "Se", "Se", "Se", "Se", "Ti", "Ti", "Ti", "Ti", "Ti", "Ti", "Ti", "Ti", "Ti", "Ti", "Ti", "Ti", "Ti", "Ti", "Ti", "Al", "Al", "Al", "Al", "Al", "Al", "Al", "Al", "Al", "Al", "Al", "Al", "Al", "Al", "Al", "Ti", "Ti", "Ti", "Ti", "Ti", "Ti", "Ti", "Ti", "Ti", "Ti", "Ti", "Ti", "Ti", "Ti", "Ti", "Al", "Al", "Al", "Al", "Al", "Al", "Al", "Al", "Al", "Al", "Al", "Al", "Al", "Al", "Al", "Ti", "Ti", "Ti", "Ti", "Ti", "Ti", "Ti", "Ti", "Ti", "Ti", "Ti", "Ti", "Ti", "Ti", "Ti"], "cartesian_positions_angstrom": [[2.695, 3.402, -15.669], [-0.299, 0.817, -15.669], [5.507, 5.839, -15.66], [-2.715, 6.589, -15.656], [2.776, 6.14, -15.653], [-5.436, 6.883, -15.649], [-8.385, 4.368, -15.651], [0.02, 6.391, -15.646], [-2.629, 9.334, -15.641], [2.88, 8.908, -15.639], [-0.089, 3.611, -15.637], [0.112, 9.126, -15.639], [-2.892, 3.855, -15.63], [-5.622, 4.136, -15.626], [5.65, 8.614, -15.614], [4.212, 7.323, -13.673], [-6.987, 5.68, -13.669], [-1.19, 10.684, -13.667], [-1.368, 5.066, -13.658], [1.186, 2.14, -13.649], [-1.546, 2.27, -13.648], [1.498, 4.873, -13.63], [1.363, 7.677, -13.553], [6.93, 6.958, -13.543], [-7.128, 2.883, -13.537], [-4.366, 2.659, -13.519], [-4.189, 5.507, -13.473], [-1.496, 7.873, -13.454], [4.72, 4.518, -13.274], [-3.745, 7.627, -12.238], [2.724, 3.472, -11.926], [-0.27, 0.844, -11.928], [3.061, 8.654, -11.921], [0.064, 6.155, -11.921], [-2.636, 3.779, -11.911], [-5.923, 4.415, -11.849], [-0.17, 9.426, -11.831], [5.328, 6.399, -11.639], [-4.291, 7.606, -9.483], [-0.009, 7.54, -9.346], [-0.031, 0.053, -9.301], [4.325, 7.511, -9.262], [2.234, 3.718, -9.202], [-2.176, 3.8, -9.207], [-6.419, 3.784, -9.202], [-8.666, 4.962, -8.45], [4.401, 4.981, -8.419], [-4.298, 5.147, -8.42], [-2.159, 8.828, -8.486], [-2.214, 1.285, -8.427], [0.048, 5.003, -8.444], [2.159, 8.786, -8.437], [-8.692, 5.018, -5.757], [4.346, 5.018, -5.757], [-4.346, 5.018, -5.757], [-2.173, 8.782, -5.757], [-2.173, 1.255, -5.757], [0.0, 5.018, -5.757], [2.173, 8.782, -5.757], [-6.519, 3.764, -4.877], [-4.346, 7.528, -4.877], [-2.173, 3.764, -4.877], [0.0, 7.528, -4.877], [0.0, 0.0, -4.877], [2.173, 3.764, -4.877], [4.346, 7.528, -4.877], [-6.519, 3.764, -2.212], [-4.346, 7.528, -2.212], [-2.173, 3.764, -2.212], [0.0, 7.528, -2.212], [0.0, 0.0, -2.212], [2.173, 3.764, -2.212], [4.346, 7.528, -2.212], [-8.692, 5.018, -1.332], [4.346, 5.018, -1.332], [-4.346, 5.018, -1.332], [-2.173, 8.782, -1.332], [-2.173, 1.255, -1.332], [0.0, 5.018, -1.332], [2.173, 8.782, -1.332], [-8.692, 5.018, 1.332], [4.346, 5.018, 1.332], [-4.346, 5.018, 1.332], [-2.173, 8.782, 1.332], [-2.173, 1.255, 1.332], [0.0, 5.018, 1.332], [2.173, 8.782, 1.332], [-6.519, 3.764, 2.212], [-4.346, 7.528, 2.212], [-2.173, 3.764, 2.212], [0.0, 7.528, 2.212], [0.0, 0.0, 2.212], [2.173, 3.764, 2.212], [4.346, 7.528, 2.212], [-6.519, 3.764, 4.877], [-4.346, 7.528, 4.877], [-2.173, 3.764, 4.877], [0.0, 7.528, 4.877], [0.0, 0.0, 4.877], [2.173, 3.764, 4.877], [4.346, 7.528, 4.877], [-8.692, 5.018, 5.757], [4.346, 5.018, 5.757], [-4.346, 5.018, 5.757], [-2.173, 8.782, 5.757], [-2.173, 1.255, 5.757], [0.0, 5.018, 5.757], [2.173, 8.782, 5.757], [-8.717, 4.932, 8.377], [4.457, 4.912, 8.41], [-4.334, 5.181, 8.366], [-2.369, 8.734, 8.365], [-2.22, 1.306, 8.36], [-0.04, 5.047, 8.488], [2.274, 8.776, 8.401], [-4.354, 7.518, 9.479], [-6.455, 3.769, 9.257], [-0.073, -0.01, 9.266], [-0.028, 7.693, 9.235], [2.18, 3.659, 9.275], [4.406, 7.472, 9.331], [-2.26, 3.782, 9.332], [-0.318, 8.48, 11.684], [2.47, 2.825, 11.715], [-5.826, 3.664, 11.768], [7.97, 7.638, 11.769], [5.161, 7.85, 11.844], [-3.024, 3.424, 11.852], [-0.295, 2.832, 12.445], [2.437, 8.47, 12.449], [-8.707, 3.763, 12.455], [-5.692, 6.402, 12.529], [-3.021, 8.658, 12.534], [2.763, 5.406, 12.523], [-0.607, 5.902, 12.521], [-1.898, 1.684, 14.164], [-4.643, 2.085, 14.168], [1.018, 4.276, 14.198], [1.134, 7.022, 14.201], [6.639, 6.518, 14.239], [-4.488, 4.778, 14.24], [0.892, 1.474, 14.274], [1.262, 9.824, 14.278], [-7.228, 5.029, 14.287], [-1.485, 10.032, 14.287], [-1.731, 4.506, 14.296], [3.882, 6.792, 14.299], [3.789, 3.982, 14.323], [-1.635, 7.317, 14.323], [-4.358, 7.53, 14.36], [5.35, 8.053, 16.282], [-3.195, 3.244, 16.281], [-0.609, 0.255, 16.299], [-5.928, 3.513, 16.302], [-0.44, 2.995, 16.296], [2.594, 8.3, 16.3], [2.3, 2.766, 16.312], [-0.144, 8.531, 16.314], [-3.048, 6.002, 16.319], [5.202, 5.296, 16.32], [2.44, 5.528, 16.317], [-0.286, 5.769, 16.316], [-8.702, 3.766, 16.333], [-5.803, 6.259, 16.353], [-2.91, 8.803, 16.353], [-4.638, 2.008, 18.393], [-1.741, 4.503, 18.373], [-4.496, 4.761, 18.402], [-7.252, 5.016, 18.401], [0.858, 1.505, 18.388], [-1.895, 1.753, 18.393], [1.152, 7.025, 18.402], [-1.598, 7.274, 18.394], [-4.357, 7.532, 18.391], [3.75, 4.021, 18.398], [1.004, 4.265, 18.399], [1.3, 9.784, 18.392], [-1.459, 10.04, 18.403], [6.651, 6.534, 18.402], [3.898, 6.789, 18.382], [5.351, 8.034, 20.472], [-0.438, 3.001, 20.469], [-3.189, 3.256, 20.463], [-5.945, 3.514, 20.472], [-8.697, 3.763, 20.482], [-0.582, 0.247, 20.479], [2.45, 5.527, 20.471], [-0.301, 5.769, 20.467], [-3.049, 6.028, 20.462], [-5.803, 6.286, 20.474], [2.31, 2.756, 20.476], [2.599, 8.286, 20.477], [-0.157, 8.529, 20.478], [-2.913, 8.78, 20.48], [5.203, 5.276, 20.473], [-4.64, 2.012, 22.566], [-1.745, 4.502, 22.534], [-4.469, 4.772, 22.512], [-7.213, 5.028, 22.568], [0.881, 1.489, 22.566], [-1.878, 1.758, 22.549], [1.151, 7.024, 22.56], [-1.61, 7.249, 22.549], [-4.372, 7.536, 22.579], [3.73, 4.039, 22.545], [0.984, 4.261, 22.54], [1.292, 9.791, 22.547], [-1.467, 10.013, 22.57], [6.646, 6.538, 22.557], [3.902, 6.783, 22.544]]}, "structure_relaxed_in_r2scan": {"lattice_angstrom": [[8.692, 7.528, 0.0], [-10.865, 3.764, 0.0], [2.287, -3.626, 40.212]], "species": ["Al", "Al", "Al", "Al", "Al", "Al", "Al", "Al", "Al", "Al", "Al", "Al", "Al", "Al", "Al", "Ti", "Ti", "Ti", "Ti", "Ti", "Ti", "Ti", "Ti", "Ti", "Ti", "Ti", "Ti", "Ti", "Ti", "Se", "Se", "Se", "Se", "Se", "Se", "Se", "Se", "Se", "Cd", "Cd", "Cd", "Cd", "Cd", "Cd", "Cd", "Se", "Se", "Se", "Se", "Se", "Se", "Se", "Cd", "Cd", "Cd", "Cd", "Cd", "Cd", "Cd", "Se", "Se", "Se", "Se", "Se", "Se", "Se", "Cd", "Cd", "Cd", "Cd", "Cd", "Cd", "Cd", "Se", "Se", "Se", "Se", "Se", "Se", "Se", "Cd", "Cd", "Cd", "Cd", "Cd", "Cd", "Cd", "Se", "Se", "Se", "Se", "Se", "Se", "Se", "Cd", "Cd", "Cd", "Cd", "Cd", "Cd", "Cd", "Se", "Se", "Se", "Se", "Se", "Se", "Se", "Cd", "Cd", "Cd", "Cd", "Cd", "Cd", "Cd", "Se", "Se", "Se", "Se", "Se", "Se", "Se", "Cd", "Cd", "Cd", "Cd", "Cd", "Cd", "Se", "Se", "Se", "Se", "Se", "Se", "Se", "Ti", "Ti", "Ti", "Ti", "Ti", "Ti", "Ti", "Ti", "Ti", "Ti", "Ti", "Ti", "Ti", "Ti", "Ti", "Al", "Al", "Al", "Al", "Al", "Al", "Al", "Al", "Al", "Al", "Al", "Al", "Al", "Al", "Al", "Ti", "Ti", "Ti", "Ti", "Ti", "Ti", "Ti", "Ti", "Ti", "Ti", "Ti", "Ti", "Ti", "Ti", "Ti", "Al", "Al", "Al", "Al", "Al", "Al", "Al", "Al", "Al", "Al", "Al", "Al", "Al", "Al", "Al", "Ti", "Ti", "Ti", "Ti", "Ti", "Ti", "Ti", "Ti", "Ti", "Ti", "Ti", "Ti", "Ti", "Ti", "Ti"], "cartesian_positions_angstrom": [[2.697, 3.438, -15.645], [-0.319, 0.808, -15.646], [5.533, 5.871, -15.686], [-2.712, 6.608, -15.676], [2.797, 6.176, -15.638], [-5.431, 6.919, -15.668], [-8.386, 4.401, -15.609], [0.025, 6.41, -15.628], [-2.615, 9.343, -15.684], [2.892, 8.942, -15.626], [-0.112, 3.617, -15.58], [0.12, 9.15, -15.642], [-2.893, 3.871, -15.617], [-5.618, 4.185, -15.621], [5.652, 8.623, -15.628], [4.243, 7.379, -13.685], [-6.958, 5.756, -13.678], [-1.223, 10.667, -13.7], [-1.4, 5.101, -13.673], [1.159, 2.162, -13.686], [-1.609, 2.157, -13.637], [1.531, 4.925, -13.655], [1.362, 7.729, -13.59], [6.949, 6.66, -13.44], [-7.107, 2.913, -13.565], [-4.376, 2.731, -13.573], [-4.158, 5.6, -13.479], [-1.513, 7.908, -13.495], [4.57, 4.614, -13.389], [-3.786, 7.814, -12.29], [2.681, 3.47, -11.893], [-0.292, 0.764, -11.908], [3.071, 8.727, -11.954], [0.067, 6.174, -11.928], [-2.597, 3.765, -11.903], [-5.89, 4.466, -11.853], [-0.138, 9.441, -11.842], [5.178, 6.415, -11.594], [-4.325, 7.625, -9.513], [-0.011, 7.567, -9.424], [-0.024, 0.034, -9.289], [4.3, 7.53, -9.267], [2.212, 3.727, -9.205], [-2.171, 3.802, -9.204], [-6.423, 3.789, -9.245], [-8.666, 4.963, -8.432], [4.382, 4.985, -8.391], [-4.304, 5.159, -8.42], [-2.173, 8.805, -8.476], [-2.213, 1.279, -8.413], [0.04, 5.035, -8.428], [2.142, 8.797, -8.42], [-8.692, 5.018, -5.757], [4.346, 5.018, -5.757], [-4.346, 5.018, -5.757], [-2.173, 8.782, -5.757], [-2.173, 1.255, -5.757], [0.0, 5.018, -5.757], [2.173, 8.782, -5.757], [-6.519, 3.764, -4.877], [-4.346, 7.528, -4.877], [-2.173, 3.764, -4.877], [0.0, 7.528, -4.877], [0.0, 0.0, -4.877], [2.173, 3.764, -4.877], [4.346, 7.528, -4.877], [-6.519, 3.764, -2.212], [-4.346, 7.528, -2.212], [-2.173, 3.764, -2.212], [0.0, 7.528, -2.212], [0.0, 0.0, -2.212], [2.173, 3.764, -2.212], [4.346, 7.528, -2.212], [-8.692, 5.018, -1.332], [4.346, 5.018, -1.332], [-4.346, 5.018, -1.332], [-2.173, 8.782, -1.332], [-2.173, 1.255, -1.332], [0.0, 5.018, -1.332], [2.173, 8.782, -1.332], [-8.692, 5.018, 1.332], [4.346, 5.018, 1.332], [-4.346, 5.018, 1.332], [-2.173, 8.782, 1.332], [-2.173, 1.255, 1.332], [0.0, 5.018, 1.332], [2.173, 8.782, 1.332], [-6.519, 3.764, 2.212], [-4.346, 7.528, 2.212], [-2.173, 3.764, 2.212], [0.0, 7.528, 2.212], [0.0, 0.0, 2.212], [2.173, 3.764, 2.212], [4.346, 7.528, 2.212], [-6.519, 3.764, 4.877], [-4.346, 7.528, 4.877], [-2.173, 3.764, 4.877], [0.0, 7.528, 4.877], [0.0, 0.0, 4.877], [2.173, 3.764, 4.877], [4.346, 7.528, 4.877], [-8.692, 5.018, 5.757], [4.346, 5.018, 5.757], [-4.346, 5.018, 5.757], [-2.173, 8.782, 5.757], [-2.173, 1.255, 5.757], [0.0, 5.018, 5.757], [2.173, 8.782, 5.757], [-8.718, 4.939, 8.404], [4.43, 4.907, 8.435], [-4.356, 5.166, 8.382], [-2.332, 8.738, 8.391], [-2.209, 1.301, 8.375], [-0.026, 5.056, 8.533], [2.261, 8.775, 8.428], [-4.35, 7.521, 9.448], [-6.464, 3.768, 9.283], [-0.072, -0.01, 9.287], [-0.017, 7.679, 9.27], [2.172, 3.661, 9.297], [4.412, 7.47, 9.315], [-2.263, 3.789, 9.312], [-0.28, 8.47, 11.792], [2.44, 2.834, 11.809], [-5.861, 3.684, 11.849], [8.014, 7.616, 11.85], [5.193, 7.804, 11.859], [-3.047, 3.469, 11.853], [-0.351, 2.824, 12.431], [2.506, 8.477, 12.443], [-8.7, 3.766, 12.461], [-5.677, 6.433, 12.527], [-3.034, 8.636, 12.528], [2.75, 5.442, 12.519], [-0.607, 5.862, 12.506], [-1.9, 1.675, 14.165], [-4.632, 2.107, 14.17], [1.015, 4.272, 14.229], [1.136, 7.022, 14.232], [6.651, 6.506, 14.29], [-4.492, 4.799, 14.276], [0.881, 1.489, 14.288], [1.275, 9.81, 14.298], [-7.245, 5.042, 14.307], [-1.464, 10.024, 14.305], [-1.715, 4.492, 14.31], [3.871, 6.816, 14.326], [3.767, 3.998, 14.333], [-1.618, 7.304, 14.32], [-4.355, 7.53, 14.4], [5.357, 8.059, 16.275], [-3.194, 3.254, 16.28], [-0.6, 0.262, 16.29], [-5.931, 3.518, 16.289], [-0.442, 2.991, 16.3], [2.596, 8.311, 16.294], [2.286, 2.768, 16.313], [-0.138, 8.528, 16.309], [-3.034, 6.002, 16.311], [5.19, 5.297, 16.305], [2.433, 5.524, 16.311], [-0.287, 5.773, 16.315], [-8.701, 3.77, 16.319], [-5.808, 6.268, 16.348], [-2.896, 8.794, 16.346], [-4.639, 2.018, 18.364], [-1.747, 4.504, 18.359], [-4.499, 4.764, 18.374], [-7.264, 5.027, 18.35], [0.853, 1.499, 18.349], [-1.9, 1.75, 18.384], [1.151, 7.037, 18.369], [-1.601, 7.28, 18.381], [-4.356, 7.535, 18.337], [3.759, 4.027, 18.364], [1.01, 4.266, 18.386], [1.305, 9.8, 18.334], [-1.449, 10.039, 18.35], [6.653, 6.539, 18.35], [3.903, 6.8, 18.327], [5.342, 8.028, 20.443], [-0.429, 2.993, 20.43], [-3.205, 3.254, 20.431], [-5.968, 3.521, 20.442], [-8.698, 3.766, 20.456], [-0.575, 0.24, 20.444], [2.464, 5.538, 20.438], [-0.286, 5.781, 20.426], [-3.064, 6.04, 20.419], [-5.808, 6.29, 20.44], [2.318, 2.751, 20.448], [2.596, 8.298, 20.446], [-0.147, 8.552, 20.445], [-2.916, 8.789, 20.44], [5.206, 5.28, 20.439], [-4.649, 2.024, 22.534], [-1.742, 4.506, 22.434], [-4.477, 4.789, 22.462], [-7.215, 5.034, 22.563], [0.881, 1.471, 22.561], [-1.885, 1.768, 22.486], [1.148, 7.042, 22.534], [-1.613, 7.253, 22.473], [-4.366, 7.55, 22.558], [3.744, 4.047, 22.53], [0.99, 4.255, 22.487], [1.289, 9.804, 22.566], [-1.469, 10.001, 22.561], [6.642, 6.547, 22.528], [3.896, 6.8, 22.528]]}}, {"contact_face": "(111)", "contact_strains_percent": [2.3, 0.8], "area_angstrom2": 114.5, "formula": "Al48Cd47Se57Ti49", "electron_barrier_eV": 0.42, "hole_barrier_eV": 1.0, "interface_energy_J_per_m2": 0.16, "rough_electron_barrier_at_the_opposite_face_eV": -0.65, "depth_of_the_deepest_atom_whose_bonding_differs_from_the_bulks_angstrom": 4.3, "k_mesh": [4, 4, 1], "largest_force_eV_per_angstrom": 0.091, "relaxation_settled": true, "thickest_mixed_layer_angstrom": 0.4, "contact_atoms": 97, "contact_atoms_over_3.6_angstrom_from_the_semiconductors": 64, "structure_from_the_learned_potential": {"lattice_angstrom": [[8.692, 7.528, 0.0], [-10.865, 3.764, 0.0], [4.308, -0.161, 39.685]], "species": ["Al", "Al", "Al", "Al", "Al", "Al", "Ti", "Ti", "Ti", "Ti", "Ti", "Al", "Al", "Ti", "Ti", "Ti", "Al", "Al", "Al", "Al", "Al", "Al", "Al", "Al", "Ti", "Ti", "Ti", "Ti", "Ti", "Ti", "Ti", "Ti", "Se", "Se", "Se", "Se", "Se", "Se", "Se", "Se", "Ti", "Cd", "Cd", "Cd", "Cd", "Cd", "Cd", "Cd", "Se", "Se", "Se", "Se", "Se", "Se", "Se", "Cd", "Cd", "Cd", "Cd", "Cd", "Cd", "Cd", "Se", "Se", "Se", "Se", "Se", "Se", "Se", "Cd", "Cd", "Cd", "Cd", "Cd", "Cd", "Cd", "Se", "Se", "Se", "Se", "Se", "Se", "Se", "Cd", "Cd", "Cd", "Cd", "Cd", "Cd", "Cd", "Se", "Se", "Se", "Se", "Se", "Se", "Se", "Cd", "Cd", "Cd", "Cd", "Cd", "Cd", "Cd", "Se", "Se", "Se", "Se", "Se", "Se", "Se", "Cd", "Cd", "Cd", "Cd", "Cd", "Cd", "Cd", "Se", "Se", "Se", "Se", "Se", "Se", "Se", "Cd", "Cd", "Cd", "Cd", "Cd", "Se", "Se", "Se", "Se", "Se", "Se", "Se", "Ti", "Ti", "Ti", "Ti", "Ti", "Ti", "Ti", "Al", "Al", "Al", "Al", "Al", "Ti", "Al", "Al", "Al", "Ti", "Ti", "Ti", "Ti", "Ti", "Al", "Ti", "Ti", "Al", "Al", "Ti", "Al", "Al", "Al", "Al", "Al", "Ti", "Al", "Ti", "Al", "Ti", "Al", "Ti", "Al", "Ti", "Al", "Ti", "Al", "Ti", "Al", "Ti", "Al", "Ti", "Al", "Ti", "Al", "Ti", "Al", "Ti", "Al", "Ti", "Al", "Ti", "Al", "Ti", "Al", "Ti", "Al"], "cartesian_positions_angstrom": [[1.459, 1.788, -16.088], [-1.806, 5.553, -16.044], [2.556, 9.307, -16.037], [5.796, 5.552, -15.999], [7.995, 7.41, -15.985], [3.648, 3.65, -15.988], [-0.146, 10.228, -16.045], [-6.657, 4.579, -16.049], [-1.238, 2.714, -16.036], [-4.488, 6.477, -16.035], [0.928, 4.585, -16.029], [-3.946, 3.645, -15.982], [0.386, 7.402, -15.975], [-2.34, 8.34, -16.02], [5.282, 8.34, -15.992], [3.111, 6.472, -15.985], [-8.349, 4.346, -13.931], [-0.764, 4.349, -13.851], [-1.712, 9.851, -13.822], [-6.102, 6.102, -13.832], [-4.029, 8.099, -13.783], [-2.794, 2.313, -13.774], [3.604, 8.094, -13.774], [1.534, 6.061, -13.765], [-0.131, 1.496, -13.718], [1.959, 3.296, -13.705], [0.923, 8.977, -13.698], [-5.581, 3.354, -13.688], [-3.459, 5.21, -13.668], [-1.246, 7.115, -13.659], [6.433, 7.117, -13.624], [4.144, 5.143, -13.611], [0.565, 7.256, -11.873], [4.638, 6.917, -11.843], [-3.76, 3.414, -11.851], [-7.422, 3.257, -11.826], [-2.472, 11.051, -11.81], [-3.064, 6.934, -11.825], [0.1, 3.248, -11.731], [-7.181, 7.071, -11.706], [-9.024, 5.26, -11.393], [-4.33, 7.45, -9.448], [-2.17, 3.752, -9.578], [2.194, 3.952, -9.277], [4.386, 7.494, -9.237], [0.022, 7.506, -9.244], [-6.406, 3.689, -9.266], [8.56, 7.436, -9.053], [-8.724, 5.037, -8.659], [4.449, 4.977, -8.42], [-4.313, 4.994, -8.459], [-2.174, 8.699, -8.426], [-2.205, 1.331, -8.442], [-0.061, 4.992, -8.453], [2.21, 8.734, -8.432], [-8.692, 5.018, -5.757], [4.346, 5.018, -5.757], [-4.346, 5.018, -5.757], [-2.173, 8.782, -5.757], [-2.173, 1.255, -5.757], [0.0, 5.018, -5.757], [2.173, 8.782, -5.757], [-6.519, 3.764, -4.877], [-4.346, 7.528, -4.877], [-2.173, 3.764, -4.877], [0.0, 7.528, -4.877], [0.0, 0.0, -4.877], [2.173, 3.764, -4.877], [4.346, 7.528, -4.877], [-6.519, 3.764, -2.212], [-4.346, 7.528, -2.212], [-2.173, 3.764, -2.212], [0.0, 7.528, -2.212], [0.0, 0.0, -2.212], [2.173, 3.764, -2.212], [4.346, 7.528, -2.212], [-8.692, 5.018, -1.332], [4.346, 5.018, -1.332], [-4.346, 5.018, -1.332], [-2.173, 8.782, -1.332], [-2.173, 1.255, -1.332], [0.0, 5.018, -1.332], [2.173, 8.782, -1.332], [-8.692, 5.018, 1.332], [4.346, 5.018, 1.332], [-4.346, 5.018, 1.332], [-2.173, 8.782, 1.332], [-2.173, 1.255, 1.332], [0.0, 5.018, 1.332], [2.173, 8.782, 1.332], [-6.519, 3.764, 2.212], [-4.346, 7.528, 2.212], [-2.173, 3.764, 2.212], [0.0, 7.528, 2.212], [0.0, 0.0, 2.212], [2.173, 3.764, 2.212], [4.346, 7.528, 2.212], [-6.519, 3.764, 4.877], [-4.346, 7.528, 4.877], [-2.173, 3.764, 4.877], [0.0, 7.528, 4.877], [0.0, 0.0, 4.877], [2.173, 3.764, 4.877], [4.346, 7.528, 4.877], [-8.692, 5.018, 5.757], [4.346, 5.018, 5.757], [-4.346, 5.018, 5.757], [-2.173, 8.782, 5.757], [-2.173, 1.255, 5.757], [0.0, 5.018, 5.757], [2.173, 8.782, 5.757], [-8.729, 5.181, 8.39], [4.252, 4.905, 8.417], [-4.23, 4.938, 8.381], [-2.175, 8.711, 8.44], [-2.199, 1.43, 8.393], [-0.014, 4.826, 8.393], [2.207, 8.893, 8.425], [-2.17, 3.786, 9.46], [2.155, 3.783, 9.457], [8.648, 7.52, 9.196], [-4.348, 7.446, 9.344], [4.361, 7.521, 9.236], [0.091, 7.461, 9.206], [-6.56, 3.906, 9.303], [8.488, 7.553, 11.741], [0.523, 7.047, 11.695], [-4.358, 6.662, 11.859], [4.455, 7.711, 11.79], [-6.565, 4.748, 11.817], [6.143, 5.705, 12.5], [-2.011, 1.912, 12.554], [-1.751, 5.666, 12.564], [2.497, 5.398, 12.527], [1.696, 2.024, 12.512], [-0.844, 9.265, 12.602], [2.7, 9.615, 12.578], [-3.382, 5.63, 14.491], [6.424, 7.498, 14.393], [-0.123, 1.807, 14.382], [-1.18, 7.477, 14.434], [4.258, 5.606, 14.392], [2.089, 3.72, 14.409], [0.95, 9.326, 14.446], [-6.062, 6.518, 14.452], [-8.208, 4.608, 14.522], [1.48, 6.582, 14.509], [-3.854, 8.35, 14.578], [-2.908, 2.875, 14.579], [-5.574, 3.729, 14.483], [-0.608, 4.586, 14.549], [-1.808, 10.377, 14.597], [3.737, 8.384, 14.588], [-2.28, 4.366, 16.776], [-5.548, 8.11, 16.75], [-3.392, 9.998, 16.77], [-0.111, 6.22, 16.754], [2.062, 8.108, 16.758], [-1.743, 1.534, 16.716], [-9.884, 4.365, 16.767], [-7.713, 6.223, 16.751], [2.616, 5.282, 16.713], [-0.667, 9.052, 16.747], [-4.475, 2.468, 16.776], [-5.006, 5.295, 16.763], [-2.81, 7.166, 16.804], [4.792, 7.153, 16.774], [0.45, 3.386, 16.764], [-7.175, 3.388, 16.789], [5.301, 8.762, 19.062], [2.573, 9.697, 19.071], [-0.142, 10.645, 19.077], [8.009, 7.829, 19.068], [-1.218, 3.114, 19.058], [-3.941, 4.064, 19.069], [-6.657, 5.0, 19.067], [1.497, 2.178, 19.064], [0.957, 5.001, 19.053], [-1.758, 5.947, 19.073], [-4.486, 6.883, 19.071], [3.664, 4.062, 19.053], [3.121, 6.876, 19.056], [0.4, 7.829, 19.064], [-2.311, 8.771, 19.08], [5.837, 5.939, 19.067], [6.348, 7.538, 21.37], [3.634, 8.473, 21.359], [0.913, 9.424, 21.375], [-1.802, 10.369, 21.38], [-0.164, 1.898, 21.369], [-2.882, 2.836, 21.348], [-5.609, 3.772, 21.352], [-8.319, 4.714, 21.368], [2.002, 3.778, 21.355], [-0.701, 4.718, 21.353], [-3.42, 5.667, 21.352], [-6.148, 6.606, 21.345], [4.18, 5.663, 21.359], [1.462, 6.604, 21.349], [-1.255, 7.547, 21.372], [-3.966, 8.485, 21.372]]}, "structure_relaxed_in_r2scan": {"lattice_angstrom": [[8.692, 7.528, 0.0], [-10.865, 3.764, 0.0], [4.297, -0.133, 39.665]], "species": ["Al", "Al", "Al", "Al", "Al", "Al", "Ti", "Ti", "Ti", "Ti", "Ti", "Al", "Al", "Ti", "Ti", "Ti", "Al", "Al", "Al", "Al", "Al", "Al", "Al", "Al", "Ti", "Ti", "Ti", "Ti", "Ti", "Ti", "Ti", "Ti", "Se", "Se", "Se", "Se", "Se", "Se", "Se", "Se", "Ti", "Cd", "Cd", "Cd", "Cd", "Cd", "Cd", "Cd", "Se", "Se", "Se", "Se", "Se", "Se", "Se", "Cd", "Cd", "Cd", "Cd", "Cd", "Cd", "Cd", "Se", "Se", "Se", "Se", "Se", "Se", "Se", "Cd", "Cd", "Cd", "Cd", "Cd", "Cd", "Cd", "Se", "Se", "Se", "Se", "Se", "Se", "Se", "Cd", "Cd", "Cd", "Cd", "Cd", "Cd", "Cd", "Se", "Se", "Se", "Se", "Se", "Se", "Se", "Cd", "Cd", "Cd", "Cd", "Cd", "Cd", "Cd", "Se", "Se", "Se", "Se", "Se", "Se", "Se", "Cd", "Cd", "Cd", "Cd", "Cd", "Cd", "Cd", "Se", "Se", "Se", "Se", "Se", "Se", "Se", "Cd", "Cd", "Cd", "Cd", "Cd", "Se", "Se", "Se", "Se", "Se", "Se", "Se", "Ti", "Ti", "Ti", "Ti", "Ti", "Ti", "Ti", "Al", "Al", "Al", "Al", "Al", "Ti", "Al", "Al", "Al", "Ti", "Ti", "Ti", "Ti", "Ti", "Al", "Ti", "Ti", "Al", "Al", "Ti", "Al", "Al", "Al", "Al", "Al", "Ti", "Al", "Ti", "Al", "Ti", "Al", "Ti", "Al", "Ti", "Al", "Ti", "Al", "Ti", "Al", "Ti", "Al", "Ti", "Al", "Ti", "Al", "Ti", "Al", "Ti", "Al", "Ti", "Al", "Ti", "Al", "Ti", "Al", "Ti", "Al"], "cartesian_positions_angstrom": [[1.468, 1.78, -16.072], [-1.795, 5.54, -16.034], [2.56, 9.297, -16.021], [5.8, 5.54, -15.984], [7.993, 7.412, -15.991], [3.651, 3.648, -15.991], [-0.154, 10.24, -16.017], [-6.67, 4.586, -16.034], [-1.24, 2.724, -16.03], [-4.489, 6.475, -16.017], [0.909, 4.584, -16.015], [-3.951, 3.643, -15.988], [0.384, 7.403, -15.975], [-2.349, 8.342, -15.996], [5.268, 8.345, -15.979], [3.105, 6.481, -15.964], [-8.331, 4.325, -13.907], [-0.756, 4.334, -13.849], [-1.727, 9.867, -13.813], [-6.115, 6.114, -13.821], [-4.016, 8.081, -13.778], [-2.791, 2.333, -13.774], [3.614, 8.086, -13.766], [1.515, 6.065, -13.763], [-0.107, 1.496, -13.724], [1.961, 3.278, -13.704], [0.94, 8.972, -13.693], [-5.578, 3.336, -13.695], [-3.438, 5.206, -13.678], [-1.253, 7.09, -13.666], [6.425, 7.114, -13.635], [4.16, 5.155, -13.616], [0.559, 7.239, -11.869], [4.634, 6.922, -11.836], [-3.762, 3.397, -11.848], [-7.411, 3.246, -11.797], [-2.496, 11.027, -11.82], [-3.052, 6.931, -11.808], [0.095, 3.263, -11.706], [-7.145, 7.078, -11.716], [-9.007, 5.308, -11.438], [-4.353, 7.446, -9.451], [-2.158, 3.745, -9.598], [2.154, 3.879, -9.321], [4.39, 7.484, -9.228], [0.02, 7.498, -9.229], [-6.435, 3.708, -9.257], [8.603, 7.434, -9.08], [-8.708, 5.002, -8.548], [4.41, 4.957, -8.412], [-4.306, 4.982, -8.445], [-2.183, 8.689, -8.409], [-2.189, 1.316, -8.428], [-0.067, 4.986, -8.421], [2.213, 8.732, -8.413], [-8.692, 5.018, -5.757], [4.346, 5.018, -5.757], [-4.346, 5.018, -5.757], [-2.173, 8.782, -5.757], [-2.173, 1.255, -5.757], [0.0, 5.018, -5.757], [2.173, 8.782, -5.757], [-6.519, 3.764, -4.877], [-4.346, 7.528, -4.877], [-2.173, 3.764, -4.877], [0.0, 7.528, -4.877], [0.0, 0.0, -4.877], [2.173, 3.764, -4.877], [4.346, 7.528, -4.877], [-6.519, 3.764, -2.212], [-4.346, 7.528, -2.212], [-2.173, 3.764, -2.212], [0.0, 7.528, -2.212], [0.0, 0.0, -2.212], [2.173, 3.764, -2.212], [4.346, 7.528, -2.212], [-8.692, 5.018, -1.332], [4.346, 5.018, -1.332], [-4.346, 5.018, -1.332], [-2.173, 8.782, -1.332], [-2.173, 1.255, -1.332], [0.0, 5.018, -1.332], [2.173, 8.782, -1.332], [-8.692, 5.018, 1.332], [4.346, 5.018, 1.332], [-4.346, 5.018, 1.332], [-2.173, 8.782, 1.332], [-2.173, 1.255, 1.332], [0.0, 5.018, 1.332], [2.173, 8.782, 1.332], [-6.519, 3.764, 2.212], [-4.346, 7.528, 2.212], [-2.173, 3.764, 2.212], [0.0, 7.528, 2.212], [0.0, 0.0, 2.212], [2.173, 3.764, 2.212], [4.346, 7.528, 2.212], [-6.519, 3.764, 4.877], [-4.346, 7.528, 4.877], [-2.173, 3.764, 4.877], [0.0, 7.528, 4.877], [0.0, 0.0, 4.877], [2.173, 3.764, 4.877], [4.346, 7.528, 4.877], [-8.692, 5.018, 5.757], [4.346, 5.018, 5.757], [-4.346, 5.018, 5.757], [-2.173, 8.782, 5.757], [-2.173, 1.255, 5.757], [0.0, 5.018, 5.757], [2.173, 8.782, 5.757], [-8.727, 5.156, 8.414], [4.275, 4.921, 8.444], [-4.247, 4.936, 8.396], [-2.175, 8.716, 8.47], [-2.196, 1.402, 8.414], [-0.005, 4.852, 8.417], [2.204, 8.879, 8.451], [-2.167, 3.779, 9.426], [2.164, 3.776, 9.427], [8.646, 7.517, 9.212], [-4.343, 7.434, 9.348], [4.362, 7.52, 9.252], [0.084, 7.468, 9.226], [-6.558, 3.89, 9.322], [8.423, 7.576, 11.8], [0.546, 7.095, 11.76], [-4.355, 6.632, 11.908], [4.463, 7.681, 11.854], [-6.598, 4.769, 11.872], [6.165, 5.667, 12.482], [-2.043, 1.987, 12.55], [-1.731, 5.65, 12.555], [2.492, 5.382, 12.543], [1.684, 2.038, 12.511], [-0.863, 9.302, 12.604], [2.703, 9.627, 12.554], [-3.355, 5.622, 14.518], [6.423, 7.499, 14.369], [-0.128, 1.812, 14.371], [-1.186, 7.484, 14.416], [4.27, 5.625, 14.395], [2.096, 3.721, 14.427], [0.952, 9.328, 14.427], [-6.054, 6.512, 14.478], [-8.208, 4.628, 14.518], [1.495, 6.57, 14.515], [-3.87, 8.353, 14.566], [-2.904, 2.868, 14.578], [-5.567, 3.71, 14.496], [-0.61, 4.589, 14.542], [-1.799, 10.372, 14.597], [3.731, 8.396, 14.575], [-2.256, 4.346, 16.759], [-5.533, 8.102, 16.752], [-3.38, 9.982, 16.761], [-0.095, 6.2, 16.739], [2.098, 8.097, 16.751], [-1.73, 1.515, 16.716], [-9.867, 4.356, 16.757], [-7.699, 6.206, 16.756], [2.628, 5.276, 16.721], [-0.649, 9.04, 16.746], [-4.45, 2.442, 16.757], [-4.995, 5.282, 16.761], [-2.801, 7.158, 16.784], [4.803, 7.149, 16.758], [0.454, 3.378, 16.751], [-7.166, 3.377, 16.771], [5.303, 8.755, 19.046], [2.577, 9.7, 19.063], [-0.134, 10.646, 19.061], [8.014, 7.826, 19.06], [-1.211, 3.116, 19.044], [-3.938, 4.062, 19.063], [-6.66, 5.002, 19.062], [1.492, 2.182, 19.058], [0.955, 5.003, 19.04], [-1.758, 5.949, 19.061], [-4.483, 6.885, 19.064], [3.669, 4.063, 19.053], [3.128, 6.877, 19.045], [0.407, 7.83, 19.056], [-2.309, 8.768, 19.065], [5.839, 5.942, 19.062], [6.354, 7.545, 21.369], [3.632, 8.489, 21.352], [0.906, 9.436, 21.369], [-1.801, 10.374, 21.37], [-0.17, 1.902, 21.365], [-2.884, 2.841, 21.341], [-5.611, 3.79, 21.35], [-8.324, 4.725, 21.359], [1.997, 3.795, 21.345], [-0.709, 4.728, 21.343], [-3.428, 5.678, 21.345], [-6.15, 6.618, 21.34], [4.172, 5.677, 21.35], [1.46, 6.617, 21.343], [-1.251, 7.558, 21.363], [-3.968, 8.496, 21.367]]}}], "notes_on_the_results": {"notes": ["in cells 1, 2 and 3 the two interfaces together are rich in the semiconductor's anions, as the search could choose among a face's endings and add atoms; a real contact with fewer to draw on could have another barrier", "at electron barriers under 0.16 eV the Fermi level is inside r²SCAN's own conduction band, whose electrons may hold the barrier up", "a negative interface energy may mean that the two crystals gain by reacting, or may come from where a free chemical potential was put in its range. The barrier is that of the arrangements found, and another search could give a different one", "the search could add or remove atoms at the chemical potentials given, as if from a reservoir, and the interface energy includes what that gained; had the two crystals been their only source, with pure elements left over, the same cells would give 0.77 J/m², or less if those elements reacted in turn", "the calculated gap is 0.2 to 0.4 eV narrower than the measured one"]}, "run_times": ["structure search with the learned potential PET-MAD, 7 runs (116 to 218 atoms): 491 to 1,627 s each on 16 vCPUs (AMD EPYC, Intel Xeon).", "r²SCAN relaxation in our DFT code (175 atoms): 374 s on 16 vCPUs (AMD EPYC).", "r²SCAN single point in our DFT code (175 atoms): 278 s on 60 vCPUs (AMD EPYC).", "r²SCAN relaxation in our DFT code, 2 runs (201 to 210 atoms): 267 to 1,120 s each on 60 vCPUs (Intel Xeon).", "r²SCAN single point in our DFT code, 2 runs (201 to 210 atoms): 561 to 605 s each on 60 vCPUs (AMD EPYC, Intel Xeon)."]}